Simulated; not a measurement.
{"formula": "Pm5Re2O12", "space_group": "C2/m", "property": "effective masses", "method": {"name": "r²SCAN without spin–orbit coupling or phonons, as the bare bands' conductivity masses, averaged over each edge's carriers at 300 K", "program": "Our DFT code and BoltzTraP2 26.3.1"}, "notes": ["A carrier's mass is the harmonic mean over directions.", "The distance to the next band is the least at one k-point, among the states within 0.1 eV of the edge.", "The masses are averaged over magnetic domains.", "Spin–orbit coupling on its heavy atoms can change the masses markedly.", "Real 4f levels, which are left out, can lie within the gap, and then take the place of a band edge.", "The moments are held in their order, which a real crystal may have lost at 300 K. Another order, even of nearly the same energy, can halve or double a heavy mass.", "Values are capped at 50 mₑ. A heavier mass is only rough, and the interpolation's noise can make it far too light.", "The remaining notes are on the crystal's structure and ground state.", "Pm is calculated as trivalent, with its 4f electrons held in the core, so their moment and levels are left out. Its PAW file is pslibrary's, regenerated with an added f projector that was set by agreement with VASP.", "The ground state's values with spin–orbit coupling are our DFT code's without it, plus the changes that VASP finds in r²SCAN, since our DFT code can't add it with our PAW files that hold 4f electrons in the core.", "The magnetic orders were compared without spin–orbit coupling, which is strong on Re, and can change which is lowest.", "r²SCAN can choose the wrong magnetic order, or give one to a crystal that really has none."], "caution": "Some of these results are doubtful; see the notes after them.", "structure": {"cell": {"a": 12.776, "b": 5.723, "c": 7.745, "beta": 107.86}, "sites": [["Pm", "2a", 0, 0, 0], ["Pm", "4i", 0.3063, 0, 0.1439], ["Pm", "4i", 0.3134, 0, 0.6703], ["Re", "4h", 0, 0.215, 0.5], ["O", "4i", 0.0007, 0, 0.7002], ["O", "4i", 0.4989, 0, 0.3324], ["O", "8j", 0.1553, 0.2519, 0.0767], ["O", "8j", 0.1598, 0.2484, 0.5791]], "relaxed_in": "r²SCAN", "starting_structure": "a calculated one from the Alexandria database"}, "values": {"electron_mass_mₑ": 8.3, "electron_masses_by_direction_mₑ": {"along b": 4.4, "along a": 7.9, "normal to the ab plane": "over 50"}, "electron_density_of_states_mass_mₑ": 6.4, "effective_density_of_conduction_states_at_300_K_per_cm3": 4.1e+20, "distance_to_the_next_conduction_band_of_its_spin_eV": 0.56, "hole_mass_mₑ": 5.0, "hole_masses_by_direction_mₑ": {"at 6° from a": 2.4, "along b": 7.8, "at 6° from the normal to the ab plane": 17}, "hole_density_of_states_mass_mₑ": 5.2, "effective_density_of_valence_states_at_300_K_per_cm3": 3e+20, "distance_to_the_next_valence_band_of_its_spin_eV": 0.13}, "ground_state": {"method": "r²SCAN", "program": "our DFT code", "energy_above_hull_meV_per_atom": 15, "magnetic_order_without_4f_moments": "antiferromagnetic"}, "notes_on_the_results": {"notes": ["Electrons: 4.38 mₑ along b, 7.86 along a and 120 normal to the ab plane, with a harmonic mean of 8.26. Their density-of-states mass, with all bands and valleys, is 6.42 mₑ. At the edge's own wavevector, the next band of its spin lies 0.76 eV higher. Among the states within 0.1 eV of the edge, that vertical distance falls to about 0.56 eV.", "The gap of these bands, 0.23 eV, is well under HSE06's, 1.17, but HSE06 can overstate the gaps of such compounds, so either may be the nearer.", "The real crystal may be a metal, without these band edges.", "The magnetic cell is twice as large as the crystal's primitive cell. That folds the bands, so the next band can be the same one, brought from another wavevector.", "The remaining notes are on the crystal's structure and ground state.", "The ground state's band edges weren't searched for again with spin–orbit coupling, so its gap with that may be too wide.", "Without a U, the gap in r²SCAN of a compound with moments on an open d shell can be several times too narrow."], "on_the_method": {"known_error": "We have no test on magnets or on bands as narrow as its electrons' and holes', whose masses depend strongly on the functional, and whose real carriers often hop as small polarons."}}, "run_times": {"this_property": ["Our DFT code, r²SCAN single point with band energies, 4 runs (38 atoms, 80 k-points, spin-polarised): from 97 s (bands at 58 k-points) to 4.5 min (bands at 320 k-points) on 16 vCPUs (Intel Xeon), summing to 13 min.", "BoltzTraP2, band interpolation and Boltzmann transport (38 atoms, 8 bands, 311 irreducible k-points): 6 s on 4 vCPUs (AMD EPYC).", "Together these used 3.4 vCPU-hours."]}}